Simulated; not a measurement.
{"formula": "Cu2OsBr6", "space_group": "R-3", "property": "magnetic ground state among collinear orders", "method": {"name": "r²SCAN+rVV10", "program": "dft", "known_error": "On oxides and halides that come out as metals without a U in our tests, it told rightly whether a magnet has a net moment or is an antiferromagnet in 25 of 44, and gave moments to 32 of 38 that have no magnetic order. Its competing phases and elements may have used any of our builds. Put on one zero, their energies agreed within 0.13 meV per atom in nine of ten, but about one magnetic run in fifty ended in another state."}, "notes": ["The moments are spins alone, and a site's is that within a sphere whose radius is about 0.4 of its atom's shortest bond. That holds only a third to three quarters of a 4d or 5d ion's spin.", "The values with spin–orbit coupling rest on a further run, with no atom moved and the spins started along c. All the others leave it out.", "r²SCAN binds monovalent Cu in halides too weakly against divalent Cu and the metal, by 0.3 to 0.5 eV for each Cu atom in our tests against measurement. So it makes the real CuCl, CuBr and CuI unstable, and halides with less Cu too stable.", "Without a U, r²SCAN+rVV10 can turn an insulating oxide or halide with moments into a metal.", "The magnetic orders were compared without spin–orbit coupling, which is strong on Os, and can change which is lowest.", "r²SCAN+rVV10 can give a metal moments that are too large, or that the real one lacks, and can choose the wrong order."], "caution": "Some of these results are doubtful; see the notes after them.", "structure": {"cell": {"a": 6.501, "c": 18.082}, "sites": [["Cu", "6c", 0, 0, 0.2588], ["Os", "3a", 0, 0, 0], ["Br", "18f", 0.0213, 0.3213, 0.0806]], "relaxed_in": "r²SCAN+rVV10", "starting_structure": "a calculated one, made by putting other elements into a structure from the Materials Project or the Crystallography Open Database and relaxing it with the learned potential PET-OMat"}, "values": {"magnetic_order": "antiferromagnetic", "kind_of_order_is_decided_in_this_method": false, "net_moment_μB_per_formula_unit": 0.0, "site_moments_μB": {"Os": [1.01, -1.01], "Br": [0.03, -0.03]}, "with_spin_orbit": {"sizes_of_spin_moments_μB": {"Os": 0.87}}, "without_it_on_the_same_k_points": {"sizes_of_spin_moments_μB": {"Os": 1.01}}, "list_of_orders": [{"order": "parallel spins", "energy_meV_per_magnetic_atom": 0}, {"order": "the ground state's order (spins opposed in 2/3 of the Os–Os pairs at 6.50 Å and 1/3 at 7.09 Å)", "energy_meV_per_magnetic_atom": 0.2}, {"order": "spins opposed in 2/3 of the Os–Os pairs at 6.50 Å and 2/3 at 7.09 Å", "energy_meV_per_magnetic_atom": 0.3}, {"order": "spins opposed in none of the Os–Os pairs at 6.50 Å and all at 7.09 Å", "energy_meV_per_magnetic_atom": 1.4}]}, "ground_state": {"method": "r²SCAN+rVV10", "program": "dft", "energy_above_hull_meV_per_atom": 68}, "notes_on_the_results": {"notes": ["A second start reached a lower form with another magnetic state, so the kind of order isn't decided.", "By their coarse meshes of k-points, the list's energies can be several meV off.", "Started from a learned potential's guess instead, DFT relaxes the crystal into another form, with space group R-3 and 23.74 Å³ per atom, which is 11 meV per atom lower, and which the energy above the hull doesn't count. That form is ferromagnetic, with moments of up to 0.75 μB within atomic spheres.", "The magnetic order is undecided, since the lowest states are too close to rank with confidence. One of them has a net moment of 2.0 μB per formula unit, and the values are for another. Spins are opposed in 2/3 of the Os–Os pairs at 6.50 Å and in 1/3 at 7.10 Å. The spins form alternating (101) layers, 5.4 Å apart.", "This is the lowest state found from 18 collinear starts. The list's distances and energies, per Os, are from rougher runs with fewer k-points, on the structure relaxed from parallel spins. With the two compared states relaxed and with the full k-points, this state lies 3.1 meV per Os below parallel spins. The list leaves out the state without moments, which lies at +187.", "In its magnetic order, a distortion strains the crystal by up to 0.6% and shifts atoms by up to 0.03 Å, which is averaged out in the structure that is given."]}}